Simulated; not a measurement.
{"step": "cyclo[C(C)CCHCHCHCH]* + O* → cyclo[C(C)CCCHCHCH]* + OH*", "face": "Ru(10-15)", "about": "Part of a network of reactions for the thermal atomic layer deposition of Ru on itself. The slab was cut from the crystal at rev-vdW-DF2's lattice (a = 2.711, c = 4.276 Å), and is 7.2 Å thick, with its lowest 50% of atoms held. It has narrow (0001) terraces, between steps of both close-packed sorts. In rev-vdW-DF2's tests of this slab with Cl, CO and an adatom, a finer k-mesh than the energies' moved an energy of adsorption by up to 0.01 eV (0.6%), a wider cell (where the site was the same) by 0.01 eV (0.6%), and more held layers by 0.13 eV (7.0%), where the percentages are of those energies' mean size.", "method": "Plane-wave PAW DFT in our DFT code. rev-vdW-DF2 made the structures and vibrations, from starts that learned potentials proposed, and r²SCAN+rVV10, optB88-vdW and RPBE are single points on those structures. optB88-vdW is close kin to rev-vdW-DF2, so their agreement shows little, and RPBE has no dispersion, so it binds large fragments too weakly. A star marks what is adsorbed. Each fragment is alone in its cell on a clean face, where a film that grows is crowded and rough. Energies are electronic, with no zero-point energy unless they say so. The slab is Ru80, with its lowest 40 atoms held, in a cell of 1.35 nm² by 22.5 Å, with a dipole correction. Its k-mesh is 2×2 shifted for structures and 3×3 for energies, which are extrapolated from a Gaussian smearing of 0.2 eV. Each energy had a search for lower electronic states. rev-vdW-DF2's also tested for a magnet, and the other methods have spin only where it found one. Wavenumbers are with the slab held still, so by the reduced mass the stretch of a bond to one of its atoms is too low, by up to about half where that atom is much the lighter. Reactants and products are each at their lowest found, and apart, from runs that aren't among those timed here. Atoms count as bonded within 1.22 times the sum of their covalent radii plus 0.1 Å, and hollows of different stacking aren't told apart.", "search": "The learned potential PET-MAD began 18 scans and 40 guesses with the bonds half made, and refined the lowest, which it also tried at 24 other places. Another learned potential climbed from 32 copies of the lowest tops. DFT tried 1 of the lowest paths, and a lower one may exist. Moves between sites and conformers are taken to be faster than the step. One calculator jumped between all these structures, which is the likely cause of any warning on its trajectory's energy.", "known_errors": ["Against 15 barriers of small molecules on Ru, Rh, Ir and NiAl, derived from measurements (three are those of functionals that match molecular beams, one of them RPBE), the mean absolute error was 0.41 eV (46% of the mean size) in rev-vdW-DF2, 0.50 (55%) in r²SCAN+rVV10, 0.35 (39%) in optB88-vdW and 0.16 (18%) in RPBE. On average rev-vdW-DF2 put the 7 from the gas 0.56 eV (77%) too low, the 5 splittings on the surface 0.29 eV (31%) too low and the 3 recombinations 0.28 eV (22%) too high. In rev-vdW-DF2, 29 differences between them of over 0.2 eV (0.87 on average) were 58% off, and 86% had the right sign. So rev-vdW-DF2 missed our pass mark (0.2 eV and 25%, with differences under 50% off and 85% right in sign). RPBE met it. Trends between faces are barely tested. No measured case had a halogen, a precursor or a large ligand, or was on Mo or a silicide.", "A random 162 steps were searched again on PET-MAD alone, about three times as hard and from another seed. In rev-vdW-DF2 its top was over 0.1 eV lower (about 14% of a typical barrier) in 24, and that much higher in 11. Only 10 of the lower ones were converged saddles that lead to the products, and those were at most 0.5 eV lower.", "As a test of the program alone, VASP made r²SCAN+rVV10 single points on the same structures for 1099 steps of smaller fragments without spin. Its barriers differed from our DFT code's by a mean 0.004 eV (0.6% of their mean size), and by at most 0.03."], "outcome": "The top is a saddle that was converged on DFT's forces, with a negative curvature along its mode. DFT relaxations from its two sides gave the structures before and after it. Those could stop at 0.05 eV/Å, so either may be a shelf and no true minimum.", "top_above_the_reactants_eV": {"rev-vdW-DF2": 1.74, "r²SCAN+rVV10": 1.81, "optB88-vdW": 1.8, "RPBE": 1.92, "range": "0.18 eV, 10% of their mean size (0.07 eV without RPBE)"}, "reaction_energy_eV": {"rev-vdW-DF2": 0.76, "r²SCAN+rVV10": 0.79, "optB88-vdW": 0.77, "RPBE": 0.72, "range": "0.07 eV, 9% of their mean size (0.03 eV without RPBE)", "signs": "agree"}, "rates": {"about": "By transition-state theory, at kT/h over the highest in free energy of the top and the two sides, with no tunnelling, diffusion or count of equivalent paths. Where two fragments meet, a constant is per site, and is to be multiplied by both coverages. The adsorbate's atoms vibrate harmonically on a rigid slab, with imaginary modes and those under 50 cm⁻¹ raised to that, which understates the entropy of what is loosely bound.", "°C": [200, 300, 400], "forward": {"rev-vdW-DF2_zero_point_change_to_the_top_eV": -0.15, "rev-vdW-DF2_prefactor_over_the_top_at_300_°C_per_s": "5.7e+12", "log10_rate_constant_per_s": {"rev-vdW-DF2": [-4.3, -1.2, 0.9], "r²SCAN+rVV10": [-5.0, -1.9, 0.4], "optB88-vdW": [-4.9, -1.8, 0.4], "RPBE": [-6.2, -2.8, -0.5], "range": [1.9, 1.6, 1.4], "range_without_RPBE": [0.7, 0.7, 0.5]}}, "backward": {"rev-vdW-DF2_zero_point_change_to_the_top_eV": -0.13, "rev-vdW-DF2_prefactor_over_the_top_at_300_°C_per_s": "1.8e+12", "log10_rate_constant_per_s": {"rev-vdW-DF2": [3.1, 4.7, 5.8], "r²SCAN+rVV10": [2.7, 4.4, 5.5], "optB88-vdW": [2.6, 4.3, 5.5], "RPBE": [0.8, 2.8, 4.2], "range": [2.3, 1.9, 1.6], "range_without_RPBE": [0.5, 0.4, 0.3]}}}, "in_rev-vdW-DF2": {"apart": {"cyclo[C(C)CCHCHCHCH]*": "C to 3 Ru; C to 1 Ru (×5); C to 2 Ru", "O*": "O to 2 Ru", "cyclo[C(C)CCCHCHCH]*": "C to 3 Ru; C to 1 Ru (×3); C to 2 Ru (×2)", "OH*": "O to 2 Ru"}, "along_the_path": {"before": {"eV_against_the_top_on_the_structures_mesh": -1.03, "parting_C4–H5_Å": 1.09, "forming_H5–O12_Å": 2.5, "bonded": "C to 3 Ru; C to 1 Ru (×5); C to 2 Ru; O to 2 Ru"}, "top": {"eV_against_the_top_on_the_structures_mesh": 0.0, "parting_C4–H5_Å": 1.43, "forming_H5–O12_Å": 1.24, "bonded": "C to 3 Ru (×2); C to 1 Ru (×4); C to 2 Ru; O to 2 Ru"}, "after": {"eV_against_the_top_on_the_structures_mesh": -0.5, "parting_C4–H5_Å": 2.4, "forming_H5–O12_Å": 0.98, "bonded": "C to 3 Ru; C to 1 Ru (×4); C to 2 Ru (×2); O to 2 Ru"}}, "at_the_top": {"bonds_to_the_slab_Å": {"C1–Ru(s)": [1.98, 2.07, 2.08], "C2–Ru(s)": [2.26], "C3–Ru(s)": [2.05, 2.32, 2.43], "C4–Ru(s)": [2.25, 2.44], "C6–Ru(s)": [2.13], "C8–Ru(s)": [2.46], "C10–Ru(s)": [2.13], "O12–Ru(s)": [1.98, 2.08]}, "own_bonds_Å": {"C1–C2": 1.47, "C2–C3": 1.49, "C3–C4": 1.45, "C4–C6": 1.46, "C6–C8": 1.44, "C2–C10": 1.46, "C8–C10": 1.43, "H5–O12": 1.24}, "bader_charge_e": -1.88, "bader_charges_e": {"C1": -0.51, "C2": -0.08, "C3": -0.29, "C4": -0.35, "C6": -0.12, "C8": -0.09, "C10": -0.12, "O12": -0.93}, "work_function_eV": {"clean": 4.87, "with_it": 4.54}, "d_band_centre_of_the_bonded_atoms_when_clean_eV": -1.46, "largest_move_of_a_slab_atom_Å": 0.19, "wavenumbers_cm-1": "1528i 145 228 244 275 308 315 370 393 456 466 505 511 524 607 620 632 744 767 795 854 915 933 966 1082 1110 1143 1185 1203 1301 1353 1366 1400 3021 3036 3085", "structure_Å": "C1 0.00 0.00 0.01; C2 0.40 1.21 0.73; C3 -0.31 2.47 0.37; C4 0.25 3.76 0.74; H5 -0.02 5.17 0.70; C6 1.38 3.79 1.66; H7 1.55 4.67 2.29; C8 2.04 2.56 2.03; H9 2.81 2.60 2.80; C10 1.55 1.28 1.62; H11 1.81 0.38 2.20; O12 0.21 6.38 0.60; Ru(s) 0.38 1.35 -1.53; Ru(s) 0.66 -1.36 -1.40; Ru(s) -1.84 -0.29 -0.65; Ru(s) 0.06 4.00 -1.49; Ru(s) -2.08 2.42 -0.66; Ru(s) 2.49 4.23 -0.11; Ru(s) 2.80 1.55 -0.09; Ru(s) -0.29 6.71 -1.40; Ru(s) 1.97 6.93 -0.13"}}, "run_times": ["a search for a fragment's poses with the learned potential PET-MAD (91 atoms): 676 s on 16 vCPUs (AMD EPYC).", "a search for a step's saddles with the learned potential PET-MAD (92 atoms): 414 s on 16 vCPUs (AMD EPYC).", "rev-vdW-DF2 search for a saddle and its ends in our DFT code, with the learned potential PET-MAD choosing the steps (92 atoms): 653 s on 16 vCPUs (AMD EPYC).", "rev-vdW-DF2 relaxation of a slab in our DFT code (80 atoms): 45 s on 16 vCPUs (AMD EPYC).", "rev-vdW-DF2 single point on a slab in our DFT code, with a search for lower electronic states, 3 runs (80 to 92 atoms): 29 to 471 s each on 16 vCPUs (AMD EPYC).", "r²SCAN+rVV10 single point on a slab in our DFT code, with a search for lower electronic states, 2 runs (80 to 92 atoms): 156 to 465 s each on 16 vCPUs (AMD EPYC, Intel Xeon).", "optB88-vdW single point on a slab in our DFT code, with a search for lower electronic states, 2 runs (80 to 92 atoms): 54 to 94 s each on 16 vCPUs (AMD EPYC, Intel Xeon).", "RPBE single point on a slab in our DFT code, with a search for lower electronic states, 2 runs (80 to 92 atoms): 37 to 75 s each on 16 vCPUs (AMD EPYC, Intel Xeon).", "searches for saddles and their ends with a learned potential, and not DFT (92 atoms): 27 s on one shared H100.", "rev-vdW-DF2 force constants of an adsorbate by finite differences in our DFT code, 2 runs (92 atoms): 842 to 907 s each on 16 vCPUs (AMD EPYC)."]}